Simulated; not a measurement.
{"formula": "CuIn3P2Te2", "space_group": "P-4m2", "property": "point defect", "of": {"defect": "Te vacancy"}, "method": {"name": "HSE06 supercell at one k-point, with the atoms held where r²SCAN+rVV10 left them after a search in PBEsol, and corrected for its size", "program": "VASP 6.6.1, with our DFT code for the band gap and the permittivities, and pydefect 0.10.1 for the correction", "known_error": "Seven anion vacancies' levels were 0.5 eV from measured ones on average."}, "notes": ["The remaining notes are on the crystal's structure and ground state.", "The ground state's two gaps alone don't show whether spin–orbit coupling has inverted the bands.", "r²SCAN+rVV10 puts Cu's and Ag's filled d levels too high, so such a compound's gap is typically 0.6 to 1.1 eV too narrow, and can close.", "With spin–orbit coupling a gap in r²SCAN+rVV10 is usually too narrow, unless the bands are inverted, so it needn't be nearer the real one than the gap without."], "caution": "Some of these results are doubtful; see the notes after them.", "values": {"host_band_gap_eV": 0.8, "stable_charges": [0], "transition_levels": []}, "structure": {"cell": {"a": 4.262, "c": 12.137}, "sites": [["Cu", "1a", 0, 0, 0], ["In", "1d", 0, 0, 0.5], ["In", "2f", 0.5, 0.5, 0.2639], ["P", "2g", 0, 0.5, 0.3817], ["Te", "2g", 0, 0.5, 0.8845]], "relaxed_in": "r²SCAN+rVV10", "starting_structure": "a calculated one, made by putting other elements into a structure from the Materials Project or the Crystallography Open Database and relaxing it with the learned potential PET-OMat"}, "ground_state": {"method": "r²SCAN+rVV10", "program": "our DFT code", "energy_above_hull_meV_per_atom": 12, "magnetic_order": "none"}, "notes_on_the_results": {"notes": ["Charges from +2 to −2 were calculated, in a supercell of 48 atoms whose images lie 9.5 Å apart. There, at one mean-value k-point, away from Γ, VASP relaxed 14 defect structures with PBEsol, and then, with r²SCAN+rVV10, the best at each charge that the defect held. A relaxation stops, often at its first step in the second functional, once it is predicted to gain under 4 meV more in the first or 8 meV in the second, and that gain is counted. One that runs out of steps may have up to 50 meV left. The size correction (after Kumagai and Oba) uses a static permittivity of 12.0 to 12.2 by axis, from our DFT code's perturbation theory with r²SCAN. That functional gives this crystal a direct gap of only 0.32 eV, so the permittivity is a rough one, from a coarse k-mesh that avoids the points of high symmetry.", "VASP then ran HSE06 on two of the defect's structures and on the perfect cell, with the atoms held. Those are the states that were stable in r²SCAN or might become so, and the hybrid hasn't tested any other charge. The valence-band top is the perfect cell's highest level, moved by r²SCAN's step from its k-point to the true top, and the gap of 0.8 eV is HSE06's by our DFT code. These values leave out spin–orbit coupling, which narrows the ground state's gap by 0.12 eV.", "The defect is neutral at every Fermi level, with no level found in the gap. No positive state was found to be stable in the gap. No negative state was found to be stable in the gap.", "Counting from the valence-band top, the study from r²SCAN+rVV10's energies, in the same gap, has no level in the gap.", "At a charge of 0, its 2 nearest Cu (at first 2.55 Å away) move about 0.6 Å outwards, and its 2 nearest In (at first 2.79 Å away) move about 0.5 Å inwards."]}, "run_times": {"this_property": ["Our DFT code, r²SCAN single point, 2 runs (8 atoms): 10 s (50 k-points) and 14 s (243 k-points) on 4 vCPUs (AMD EPYC).", "Our DFT code, r²SCAN single point with band energies, 4 runs (8 atoms): from 10 s (147 k-points, bands at 4 k-points) to 25 s (100 k-points, bands at 78 k-points) on 4 vCPUs (AMD EPYC), summing to 58 s.", "Our DFT code, HSE06 single point with band energies (8 atoms, 147 k-points, bands at 3 k-points): 2.2 min on 16 vCPUs (AMD EPYC).", "Our DFT code, HSE06 single point (8 atoms, 147 k-points): 69 s on 16 vCPUs (AMD EPYC).", "Our DFT code, r²SCAN DFPT permittivity and Born charges with their ground state (8 atoms, 36 k-points): 4.1 min on 4 vCPUs (AMD EPYC).", "Our DFT code, r²SCAN DFPT Γ-point phonons with their ground state (8 atoms, 36 k-points): 12 min on 4 vCPUs (AMD EPYC).", "pydefect, finite-size charge corrections, 14 runs: 2 to 3 s each on 4 vCPUs, summing to 29 s.", "Its runs, timed or not, include those on the perfect crystal, and the semilocal search for the defect's structures."]}}